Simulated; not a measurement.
{"formula": "Mn5Ga2B2", "space_group": "Cmce", "property": "magnetic ground state among collinear orders", "method": {"name": "r²SCAN", "program": "dft", "known_error": "On metals of V to Ni other than oxides and halides in our tests, it told rightly whether a magnet has a net moment or is an antiferromagnet in 82 of 96, made strong magnets' net moments 14% too large on average, and gave moments to 13 of 22 that have no magnetic order. Its competing phases and elements may have used any of our builds. Put on one zero, their energies agreed within 0.13 meV per atom in nine of ten, but about one magnetic run in fifty ended in another state."}, "notes": ["The moments are spins alone, and a site's is that within a sphere whose radius is about 0.4 of its atom's shortest bond.", "A label such as Mn1 counts that element's sites, in the structure's order.", "Plain r²SCAN's moments in the antiferromagnetic metals that we tested were about right where the measured ones are large, but 1 to 2 μB too high where those are about 2 μB or less. Plain r²SCAN also gives moments, small or large, to many metals that have no magnetic order."], "caution": "Some of these results are doubtful; see the notes after them.", "structure": {"cell": {"a": 13.478, "b": 5.558, "c": 5.52}, "sites": [["Mn", "4a", 0, 0, 0], ["Mn", "16g", 0.1073, 0.1759, 0.3193], ["Ga", "8d", 0.2321, 0, 0], ["B", "8f", 0, 0.1141, 0.6164]], "relaxed_in": "r²SCAN", "starting_structure": "a calculated one from the Alexandria database"}, "values": {"magnetic_order": "antiferromagnetic", "kind_of_order_is_decided_in_this_method": true, "net_moment_μB_per_formula_unit": 0.0, "site_moments_μB": {"Mn1": [1.14, -1.14], "Mn2": [2.79, -2.79], "Ga": [0.06, -0.06], "B": [0.04, -0.04]}, "list_of_orders": [{"order": "the ground state's order (spins opposed in none of the Mn1–Mn2 pairs at 2.47 Å, all at 2.50 Å, all of the Mn2–Mn2 pairs at 2.84 Å and none at 3.98 Å)", "energy_meV_per_magnetic_atom": -61}, {"order": "parallel spins", "energy_meV_per_magnetic_atom": 0}, {"order": "spins opposed in half of the Mn1–Mn2 pairs at 2.47 Å, half at 2.50 Å, all of the Mn2–Mn2 pairs at 2.84 Å and none at 3.98 Å", "energy_meV_per_magnetic_atom": 2.2}, {"order": "spins opposed in all of the Mn1–Mn2 pairs at 2.47 Å, all at 2.50 Å, none of the Mn2–Mn2 pairs at 2.84 Å and all at 3.98 Å", "energy_meV_per_magnetic_atom": 44}]}, "ground_state": {"method": "r²SCAN", "program": "dft", "energy_above_hull_meV_per_atom": 91}, "notes_on_the_results": {"notes": ["By their coarse meshes of k-points, the list's energies can be several meV off.", "Spins are parallel out to 2.48 Å, and opposed in all of the Mn1–Mn2 pairs at 2.52 Å and in none of the Mn2–Mn2 pairs at 2.79 Å.", "This is the lowest state found from 22 collinear starts. The list's distances and energies, per Mn, are from rougher runs with fewer k-points, on the structure relaxed from parallel spins. With the two compared states relaxed and with the full k-points, this state lies 69 meV per Mn below parallel spins. The list leaves out further states, from +7.8 up."]}}